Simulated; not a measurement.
{"material": "amorphous In₀.₅Mg₀.₅O₀.₇₆N₀.₃₃ on GaN", "family": "amorphous insulators on GaN and silicon carbide", "design": {"channel": "GaN", "host": "Mg", "guest": "In", "share": 0.5, "nitrogen": 0.3}, "what": "one periodic stack of amorphous In₀.₅Mg₀.₅O₀.₇₆N₀.₃₃ and GaN(0001), with two interfaces", "formula": "Ga120In33Mg33H18N143O57", "method": "Quenched from the melt with the learned potential PET-MAD, and partly relaxed in r²SCAN with the channel's inner planes held. The barriers use this stack's line-up, HSE06 edges for the channel, and dielectric-dependent PBE0 edges for the vibrating glass. The channel is two mirrored halves, whose backs are capped with hydrogen and face each other across a gap.", "check_against_measurements": {"summary": "Barriers for holes were compared with 18 photoemission values from three groups, mostly of simple oxides on GaN. A change of insulator within one group's values was 0.63 eV off, against 1.03 eV for predicting no change, but among the metal oxides alone it was hardly better than predicting no change. Barriers for electrons failed the same check (1.6 eV off, no better than no change), and oxynitrides, the interface's own dipole and the other properties are unchecked.", "properties": {"barrier for holes": {"bar": "missed, with an error in a change of 0.63 eV, where 0.5 was allowed and predicting no change gives 1.03", "least_change_taken_as_resolved": "0.65 eV"}}, "failed": {"barrier for electrons": "an error in a change of 1.63 eV, against a bar of 0.50 and 1.60 for predicting no change"}}, "known_limit": "Against 12 measured cases on GaN and SiC, ten of this method's conduction edges were within about 0.8 eV, as often high as low. MgO's was about 3 eV too low, and that of an oxide of Al and Ti 1.5 eV too high. So a change in the barrier for electrons between insulators was no better than predicting none.", "caveats": ["By our own rule, a cell is partly crystallised if its cations' strongest Bragg peak is over half a perfect crystal's. Glassy ones have 0.15 to 0.4 of it, and some lie between.", "The hybrid's gaps of these glasses can miss those of real films by about 2 eV either way. Silica's is 9.9 eV against a measured 8.9 (Afanas'ev and Stesmans, 2000), and MgO's barriers on GaN are 2.3 eV for holes and 0.1 for electrons, against a measured 1.2 and 2.8 (Supardan and colleagues, 2019)."], "why_null": "On GaN, this method put the conduction edge about 3 eV too low for MgO, and 1.5 eV too high for an oxide of Al and Ti, so it gives no barrier for electrons for insulators like those.", "against_photoemission": "This very pair wasn't compared. In the check's MgO on GaN, the insulator's conduction edge over the channel's valence edge is 2.91 eV below one group's measured value, and the barrier for holes is 1.12 eV above one group's measured value. Nitrogen moves the valence edge, and this design may miss by another amount.", "quench_ps": 13.8, "partly_crystallised": false, "strongest_bragg_peak_of_the_cations": 0.307, "barriers_ev": {"electrons": null, "holes": 0.545}, "r2scan_gap_at_one_k_point_ev": 0.919, "largest_force_left_ev_angstrom": 0.066, "structure_from_learned_potential": {"lattice_angstrom": [[9.567, 5.524, 0.0], [-9.567, 5.524, 0.0], [0.0, 0.0, 49.792]], "sites_fractional": [["Ga", 0.9962, 0.4963, 0.5631], ["Ga", 0.1693, 0.834, 0.5662], ["Ga", 0.9987, 0.9951, 0.5646], ["Ga", 0.1645, 0.3336, 0.5634], ["Ga", 0.3317, 0.6656, 0.5638], ["Ga", 0.3329, 0.1642, 0.5617], ["Ga", 0.4984, 0.4969, 0.5628], ["Ga", 0.667, 0.8285, 0.5627], ["Ga", 0.5004, 0.998, 0.5622], ["Ga", 0.6639, 0.3284, 0.5641], ["Ga", 0.8292, 0.6611, 0.5633], ["Ga", 0.8322, 0.1637, 0.5634], ["N", 0.1652, 0.6661, 0.5514], ["N", 0.3323, 0.9965, 0.5503], ["N", 0.1644, 0.1643, 0.5507], ["N", 0.3329, 0.5003, 0.5505], ["N", 0.4998, 0.8299, 0.5505], ["N", 0.4998, 0.3313, 0.5501], ["N", 0.6651, 0.6626, 0.55], ["N", 0.8329, 0.997, 0.5508], ["N", 0.6667, 0.1646, 0.5502], ["N", 0.8295, 0.4956, 0.5504], ["N", 0.9998, 0.8285, 0.5515], ["N", 0.9969, 0.3305, 0.5502], ["Ga", 0.1665, 0.6671, 0.512], ["Ga", 0.3326, 0.9987, 0.5113], ["Ga", 0.1658, 0.1663, 0.5115], ["Ga", 0.3334, 0.5002, 0.5114], ["Ga", 0.4999, 0.8326, 0.5114], ["Ga", 0.5005, 0.3335, 0.5112], ["Ga", 0.6665, 0.6661, 0.5111], ["Ga", 0.8337, 0.9998, 0.5116], ["Ga", 0.6669, 0.1668, 0.5113], ["Ga", 0.8327, 0.4992, 0.5115], ["Ga", 0.0006, 0.8329, 0.5121], ["Ga", 0.9997, 0.3331, 0.5113], ["N", 0.0, 0.5, 0.4985], ["N", 0.1667, 0.8333, 0.4985], ["N", 0.0, 0.0, 0.4985], ["N", 0.1667, 0.3333, 0.4985], ["N", 0.3333, 0.6667, 0.4985], ["N", 0.3333, 0.1667, 0.4985], ["N", 0.5, 0.5, 0.4985], ["N", 0.6667, 0.8333, 0.4985], ["N", 0.5, 0.0, 0.4985], ["N", 0.6667, 0.3333, 0.4985], ["N", 0.8333, 0.6667, 0.4985], ["N", 0.8333, 0.1667, 0.4985], ["Ga", 0.0, 0.5, 0.4592], ["Ga", 0.1667, 0.8333, 0.4592], ["Ga", 0.0, 0.0, 0.4592], ["Ga", 0.1667, 0.3333, 0.4592], ["Ga", 0.3333, 0.6667, 0.4592], ["Ga", 0.3333, 0.1667, 0.4592], ["Ga", 0.5, 0.5, 0.4592], ["Ga", 0.6667, 0.8333, 0.4592], ["Ga", 0.5, 0.0, 0.4592], ["Ga", 0.6667, 0.3333, 0.4592], ["Ga", 0.8333, 0.6667, 0.4592], ["Ga", 0.8333, 0.1667, 0.4592], ["N", 0.1667, 0.6667, 0.4463], ["N", 0.3333, 1.0, 0.4463], ["N", 0.1667, 0.1667, 0.4463], ["N", 0.3333, 0.5, 0.4463], ["N", 0.5, 0.8333, 0.4463], ["N", 0.5, 0.3333, 0.4463], ["N", 0.6667, 0.6667, 0.4463], ["N", 0.8333, 1.0, 0.4463], ["N", 0.6667, 0.1667, 0.4463], ["N", 0.8333, 0.5, 0.4463], ["N", 0.0, 0.8333, 0.4463], ["N", 1.0, 0.3333, 0.4463], ["Ga", 0.1667, 0.6667, 0.407], ["Ga", 0.3333, 1.0, 0.407], ["Ga", 0.1667, 0.1667, 0.407], ["Ga", 0.3333, 0.5, 0.407], ["Ga", 0.5, 0.8333, 0.407], ["Ga", 0.5, 0.3333, 0.407], ["Ga", 0.6667, 0.6667, 0.407], ["Ga", 0.8333, 1.0, 0.407], ["Ga", 0.6667, 0.1667, 0.407], ["Ga", 0.8333, 0.5, 0.407], ["Ga", 0.0, 0.8333, 0.407], ["Ga", 1.0, 0.3333, 0.407], ["N", 0.0, 0.5, 0.3942], ["N", 0.1667, 0.8333, 0.3942], ["N", 0.0, 0.0, 0.3942], ["N", 0.1667, 0.3333, 0.3942], ["N", 0.3333, 0.6667, 0.3942], ["N", 0.3333, 0.1667, 0.3942], ["N", 0.5, 0.5, 0.3942], ["N", 0.6667, 0.8333, 0.3942], ["N", 0.5, 0.0, 0.3942], ["N", 0.6667, 0.3333, 0.3942], ["N", 0.8333, 0.6667, 0.3942], ["N", 0.8333, 0.1667, 0.3942], ["Ga", 0.0, 0.5, 0.3549], ["Ga", 0.1667, 0.8333, 0.3549], ["Ga", 0.0, 0.0, 0.3549], ["Ga", 0.1667, 0.3333, 0.3549], ["Ga", 0.3333, 0.6667, 0.3549], ["Ga", 0.3333, 0.1667, 0.3549], ["Ga", 0.5, 0.5, 0.3549], ["Ga", 0.6667, 0.8333, 0.3549], ["Ga", 0.5, 0.0, 0.3549], ["Ga", 0.6667, 0.3333, 0.3549], ["Ga", 0.8333, 0.6667, 0.3549], ["Ga", 0.8333, 0.1667, 0.3549], ["N", 0.1667, 0.6667, 0.342], ["N", 0.3333, 1.0, 0.342], ["N", 0.1667, 0.1667, 0.342], ["N", 0.3333, 0.5, 0.342], ["N", 0.5, 0.8333, 0.342], ["N", 0.5, 0.3333, 0.342], ["N", 0.6667, 0.6667, 0.342], ["N", 0.8333, 1.0, 0.342], ["N", 0.6667, 0.1667, 0.342], ["N", 0.8333, 0.5, 0.342], ["N", 0.0, 0.8333, 0.342], ["N", 1.0, 0.3333, 0.342], ["H", 0.3333, 1.0, 0.3215], ["H", 0.1667, 0.1667, 0.3215], ["H", 0.3333, 0.5, 0.3215], ["H", 0.5, 0.8333, 0.3215], ["H", 0.6667, 0.6667, 0.3215], ["H", 0.6667, 0.1667, 0.3215], ["H", 0.8333, 0.5, 0.3215], ["H", 0.0, 0.8333, 0.3215], ["H", 1.0, 0.3333, 0.3215], ["Ga", 0.9942, 0.497, 0.9972], ["Ga", 0.1602, 0.8303, 0.001], ["Ga", 0.9914, 0.9947, 0.9975], ["Ga", 0.1616, 0.3286, 0.0005], ["Ga", 0.3283, 0.6628, 0.0012], ["Ga", 0.3289, 0.164, 0.0006], ["Ga", 0.4947, 0.4944, 0.9991], ["Ga", 0.6585, 0.8279, 0.9972], ["Ga", 0.495, 0.9949, 0.0021], ["Ga", 0.6638, 0.3309, 0.9987], ["Ga", 0.8271, 0.6624, 0.0014], ["Ga", 0.8236, 0.1593, 0.0004], ["N", 0.1603, 0.6627, 0.0127], ["N", 0.3277, 0.997, 0.0132], ["N", 0.1598, 0.1607, 0.0125], ["N", 0.3291, 0.4952, 0.0128], ["N", 0.4948, 0.8284, 0.0137], ["N", 0.4957, 0.3301, 0.0127], ["N", 0.659, 0.6616, 0.0126], ["N", 0.8267, 0.994, 0.0123], ["N", 0.6607, 0.1635, 0.0136], ["N", 0.8307, 0.4969, 0.0129], ["N", 0.9944, 0.8315, 0.0128], ["N", 0.9939, 0.3294, 0.0121], ["Ga", 0.1654, 0.6655, 0.0518], ["Ga", 0.3327, 0.9998, 0.0524], ["Ga", 0.1654, 0.1655, 0.0517], ["Ga", 0.3333, 0.4993, 0.052], ["Ga", 0.5003, 0.8325, 0.0522], ["Ga", 0.5002, 0.3335, 0.0518], ["Ga", 0.6653, 0.6663, 0.0516], ["Ga", 0.8325, 0.9987, 0.0513], ["Ga", 0.6666, 0.1672, 0.0523], ["Ga", 0.8334, 0.4993, 0.0517], ["Ga", 0.999, 0.8336, 0.052], ["Ga", 0.9991, 0.3333, 0.0515], ["N", 0.0, 0.5, 0.065], ["N", 0.1667, 0.8333, 0.065], ["N", 0.0, 0.0, 0.065], ["N", 0.1667, 0.3333, 0.065], ["N", 0.3333, 0.6667, 0.065], ["N", 0.3333, 0.1667, 0.065], ["N", 0.5, 0.5, 0.065], ["N", 0.6667, 0.8333, 0.065], ["N", 0.5, 0.0, 0.065], ["N", 0.6667, 0.3333, 0.065], ["N", 0.8333, 0.6667, 0.065], ["N", 0.8333, 0.1667, 0.065], ["Ga", 0.0, 0.5, 0.1043], ["Ga", 0.1667, 0.8333, 0.1043], ["Ga", 0.0, 0.0, 0.1043], ["Ga", 0.1667, 0.3333, 0.1043], ["Ga", 0.3333, 0.6667, 0.1043], ["Ga", 0.3333, 0.1667, 0.1043], ["Ga", 0.5, 0.5, 0.1043], ["Ga", 0.6667, 0.8333, 0.1043], ["Ga", 0.5, 0.0, 0.1043], ["Ga", 0.6667, 0.3333, 0.1043], ["Ga", 0.8333, 0.6667, 0.1043], ["Ga", 0.8333, 0.1667, 0.1043], ["N", 0.1667, 0.6667, 0.1172], ["N", 0.3333, 1.0, 0.1172], ["N", 0.1667, 0.1667, 0.1172], ["N", 0.3333, 0.5, 0.1172], ["N", 0.5, 0.8333, 0.1172], ["N", 0.5, 0.3333, 0.1172], ["N", 0.6667, 0.6667, 0.1172], ["N", 0.8333, 1.0, 0.1172], ["N", 0.6667, 0.1667, 0.1172], ["N", 0.8333, 0.5, 0.1172], ["N", 0.0, 0.8333, 0.1172], ["N", 1.0, 0.3333, 0.1172], ["Ga", 0.1667, 0.6667, 0.1565], ["Ga", 0.3333, 1.0, 0.1565], ["Ga", 0.1667, 0.1667, 0.1565], ["Ga", 0.3333, 0.5, 0.1565], ["Ga", 0.5, 0.8333, 0.1565], ["Ga", 0.5, 0.3333, 0.1565], ["Ga", 0.6667, 0.6667, 0.1565], ["Ga", 0.8333, 1.0, 0.1565], ["Ga", 0.6667, 0.1667, 0.1565], ["Ga", 0.8333, 0.5, 0.1565], ["Ga", 0.0, 0.8333, 0.1565], ["Ga", 1.0, 0.3333, 0.1565], ["N", 0.0, 0.5, 0.1693], ["N", 0.1667, 0.8333, 0.1693], ["N", 0.0, 0.0, 0.1693], ["N", 0.1667, 0.3333, 0.1693], ["N", 0.3333, 0.6667, 0.1693], ["N", 0.3333, 0.1667, 0.1693], ["N", 0.5, 0.5, 0.1693], ["N", 0.6667, 0.8333, 0.1693], ["N", 0.5, 0.0, 0.1693], ["N", 0.6667, 0.3333, 0.1693], ["N", 0.8333, 0.6667, 0.1693], ["N", 0.8333, 0.1667, 0.1693], ["Ga", 0.0, 0.5, 0.2086], ["Ga", 0.1667, 0.8333, 0.2086], ["Ga", 0.0, 0.0, 0.2086], ["Ga", 0.1667, 0.3333, 0.2086], ["Ga", 0.3333, 0.6667, 0.2086], ["Ga", 0.3333, 0.1667, 0.2086], ["Ga", 0.5, 0.5, 0.2086], ["Ga", 0.6667, 0.8333, 0.2086], ["Ga", 0.5, 0.0, 0.2086], ["Ga", 0.6667, 0.3333, 0.2086], ["Ga", 0.8333, 0.6667, 0.2086], ["Ga", 0.8333, 0.1667, 0.2086], ["N", 0.1667, 0.6667, 0.2215], ["N", 0.3333, 1.0, 0.2215], ["N", 0.1667, 0.1667, 0.2215], ["N", 0.3333, 0.5, 0.2215], ["N", 0.5, 0.8333, 0.2215], ["N", 0.5, 0.3333, 0.2215], ["N", 0.6667, 0.6667, 0.2215], ["N", 0.8333, 1.0, 0.2215], ["N", 0.6667, 0.1667, 0.2215], ["N", 0.8333, 0.5, 0.2215], ["N", 0.0, 0.8333, 0.2215], ["N", 1.0, 0.3333, 0.2215], ["H", 0.3333, 1.0, 0.242], ["H", 0.1667, 0.1667, 0.242], ["H", 0.3333, 0.5, 0.242], ["H", 0.5, 0.8333, 0.242], ["H", 0.6667, 0.6667, 0.242], ["H", 0.6667, 0.1667, 0.242], ["H", 0.8333, 0.5, 0.242], ["H", 0.0, 0.8333, 0.242], ["H", 1.0, 0.3333, 0.242], ["N", 0.5245, 0.3468, 0.7022], ["In", 0.6435, 0.6477, 0.6269], ["O", 0.9692, 0.024, 0.7029], ["In", 0.8299, 0.4978, 0.9419], ["O", 0.9751, 0.6469, 0.6471], ["N", 0.9913, 0.9997, 0.9589], ["In", 0.3305, 0.9918, 0.9418], ["In", 0.0487, 0.9868, 0.793], ["Mg", 0.2555, 0.6163, 0.7803], ["O", 0.6638, 0.4805, 0.6471], ["O", 0.4815, 0.4862, 0.9605], ["O", 0.3219, 0.6562, 0.9639], ["N", 0.6567, 0.9896, 0.9057], ["Mg", 0.4666, 0.965, 0.8938], ["N", 0.9073, 0.9472, 0.7604], ["N", 0.1791, 0.8362, 0.6052], ["N", 0.4671, 0.6133, 0.6532], ["Mg", 0.3113, 0.6576, 0.8875], ["O", 0.6574, 0.3177, 0.6012], ["In", 0.353, 0.0094, 0.6222], ["Mg", 0.7752, 0.6473, 0.8921], ["Mg", 0.1697, 0.6712, 0.9461], ["O", 0.4514, 0.2395, 0.765], ["N", 0.9669, 0.2074, 0.9145], ["Mg", 0.6664, 0.1561, 0.6214], ["O", 0.8294, 0.3362, 0.6472], ["O", 0.3068, 0.9628, 0.8689], ["O", 0.0236, 0.7058, 0.7418], ["O", 0.8106, 0.1571, 0.9627], ["N", 0.1605, 0.3403, 0.6009], ["Mg", 0.9371, 0.4962, 0.726], ["O", 0.6787, 0.9346, 0.7036], ["In", 0.0233, 0.4781, 0.8395], ["In", 0.8412, 0.066, 0.7318], ["N", 0.4865, 0.1414, 0.9148], ["N", 0.9962, 0.9867, 0.6029], ["Mg", 0.4997, 0.6862, 0.8292], ["O", 0.4632, 0.7865, 0.8631], ["O", 0.1153, 0.5675, 0.7054], ["N", 0.6418, 0.8162, 0.9599], ["O", 0.8106, 0.7213, 0.706], ["O", 0.2911, 0.504, 0.9081], ["N", 0.5112, 0.122, 0.6506], ["In", 0.1511, 0.398, 0.7269], ["O", 0.1575, 0.8312, 0.9628], ["O", 0.2466, 0.4514, 0.7646], ["Mg", 0.9881, 0.3144, 0.9495], ["Mg", 0.9995, 0.8867, 0.7266], ["In", 0.3952, 0.4025, 0.7748], ["Mg", 0.5123, 0.8345, 0.6163], ["In", 0.8092, 0.9872, 0.9391], ["N", 0.938, 0.2892, 0.7358], ["Mg", 0.9378, 0.1833, 0.8341], ["O", 0.8312, 0.1892, 0.8022], ["N", 0.003, 0.4972, 0.9589], ["In", 0.8066, 0.1885, 0.8905], ["O", 0.8124, 0.6442, 0.6008], ["In", 0.6525, 0.8201, 0.8834], ["O", 0.3546, 0.7817, 0.7543], ["In", 0.9914, 0.3291, 0.624], ["In", 0.831, 0.9902, 0.6247], ["O", 0.8252, 0.1583, 0.6009], ["Mg", 0.5248, 0.895, 0.7297], ["In", 0.503, 0.3218, 0.938], ["N", 0.3126, 0.8004, 0.9164], ["N", 0.9629, 0.6859, 0.91], ["Mg", 0.088, 0.1864, 0.6812], ["Mg", 0.5001, 0.3291, 0.6196], ["N", 0.4871, 0.0327, 0.8114], ["In", 0.3232, 0.498, 0.6226], ["Mg", 0.5826, 0.4707, 0.8404], ["Mg", 0.2847, 0.5962, 0.6788], ["O", 0.3223, 0.16, 0.9628], ["Mg", 0.1473, 0.6494, 0.6194], ["O", 0.3344, 0.6771, 0.6018], ["In", 0.543, 0.9799, 0.6773], ["O", 0.2446, 0.1945, 0.9092], ["In", 0.6652, 0.2062, 0.826], ["In", 0.2247, 0.7844, 0.7225], ["Mg", 0.1635, 0.1673, 0.9458], ["N", 0.8409, 0.2851, 0.8533], ["O", 0.3754, 0.793, 0.6938], ["In", 0.9148, 0.3487, 0.7744], ["Mg", 0.7929, 0.8697, 0.6864], ["O", 0.9858, 0.4959, 0.6002], ["In", 0.2805, 0.3037, 0.8336], ["O", 0.6627, 0.8151, 0.6002], ["O", 0.3345, 0.2868, 0.6444], ["Mg", 0.3659, 0.1598, 0.8852], ["N", 0.6007, 0.5427, 0.7603], ["In", 0.0184, 0.6921, 0.784], ["O", 0.9263, 0.011, 0.8235], ["In", 0.1552, 0.3064, 0.8939], ["Mg", 0.8175, 0.4814, 0.6205], ["Mg", 0.4976, 0.8852, 0.7855], ["Mg", 0.32, 0.4966, 0.9472], ["O", 0.6624, 0.387, 0.8162], ["O", 0.1495, 0.5229, 0.6474], ["O", 0.7774, 0.7992, 0.9139], ["Mg", 0.8013, 0.8067, 0.8291], ["O", 0.4885, 0.986, 0.9647], ["Mg", 0.6554, 0.6528, 0.9445], ["In", 0.6479, 0.3098, 0.6729], ["O", 0.662, 0.504, 0.9181], ["In", 0.9871, 0.808, 0.6212], ["O", 0.3675, 0.7254, 0.8097], ["O", 0.9997, 0.1614, 0.6469], ["O", 0.8192, 0.6617, 0.964], ["O", 0.1678, 0.6547, 0.8604], ["In", 0.6874, 0.519, 0.724], ["N", 0.6625, 0.3242, 0.9615], ["O", 0.5315, 0.0684, 0.7149], ["O", 0.3426, 0.1668, 0.599], ["N", 0.2321, 0.3839, 0.6919], ["O", 0.4254, 0.305, 0.8586], ["O", 0.8255, 0.4806, 0.6942], ["O", 0.4953, 0.488, 0.6], ["In", 0.411, 0.1549, 0.7242], ["O", 0.2393, 0.1863, 0.7992], ["O", 0.1205, 0.325, 0.8504], ["O", 0.1795, 0.899, 0.7962], ["O", 0.8782, 0.7423, 0.8008], ["N", 0.6765, 0.676, 0.8579], ["Mg", 0.9886, 0.5038, 0.6701], ["O", 0.8228, 0.804, 0.6502], ["Mg", 0.64, 0.1471, 0.9463], ["O", 0.438, 0.4878, 0.8159], ["In", 0.1659, 0.1707, 0.6188], ["In", 0.3441, 0.8601, 0.8358], ["O", 0.1636, 0.3281, 0.9627], ["O", 0.6559, 0.8147, 0.8051], ["In", 0.1468, 0.7875, 0.8897], ["In", 0.4263, 0.4269, 0.6769], ["O", 0.5087, 0.9944, 0.5992], ["Mg", 0.8286, 0.6382, 0.6714], ["Mg", 0.7879, 0.0038, 0.7901], ["O", 0.6503, 0.9669, 0.643], ["In", 0.9752, 0.8264, 0.9403], ["Mg", 0.4753, 0.8212, 0.9466], ["O", 0.2138, 0.9733, 0.723], ["O", 0.8013, 0.441, 0.7558], ["Mg", 0.3555, 0.0872, 0.7926], ["In", 0.731, 0.746, 0.7712], ["O", 0.657, 0.9655, 0.7601], ["Mg", 0.6448, 0.3967, 0.7781], ["N", 0.0515, 0.5291, 0.7978]]}, "structure_after_r2scan": {"lattice_angstrom": [[9.567, 5.524, 0.0], [-9.567, 5.524, 0.0], [0.0, 0.0, 49.792]], "sites_fractional": [["Ga", 0.0002, 0.5005, 0.5631], ["Ga", 0.1743, 0.8386, 0.5659], ["Ga", 0.0031, 0.9998, 0.5644], ["Ga", 0.169, 0.3385, 0.5635], ["Ga", 0.3363, 0.67, 0.5637], ["Ga", 0.3375, 0.1683, 0.5619], ["Ga", 0.5024, 0.5003, 0.5629], ["Ga", 0.6708, 0.8324, 0.5626], ["Ga", 0.5047, 0.0016, 0.5624], ["Ga", 0.6681, 0.3325, 0.5642], ["Ga", 0.8333, 0.6649, 0.5632], ["Ga", 0.8362, 0.1679, 0.5633], ["N", 0.1691, 0.6695, 0.5514], ["N", 0.337, 0.0008, 0.5504], ["N", 0.1689, 0.1687, 0.5509], ["N", 0.3373, 0.5042, 0.5506], ["N", 0.5039, 0.8339, 0.5505], ["N", 0.5038, 0.335, 0.5502], ["N", 0.6688, 0.6662, 0.5501], ["N", 0.8368, 0.0009, 0.5509], ["N", 0.6704, 0.1684, 0.5504], ["N", 0.8333, 0.4992, 0.5506], ["N", 0.0038, 0.8326, 0.5516], ["N", 0.0008, 0.3346, 0.5503], ["Ga", 0.167, 0.6675, 0.5119], ["Ga", 0.3332, 0.9994, 0.5113], ["Ga", 0.1665, 0.1669, 0.5116], ["Ga", 0.3338, 0.5007, 0.5115], ["Ga", 0.5003, 0.8331, 0.5113], ["Ga", 0.501, 0.3338, 0.5112], ["Ga", 0.667, 0.6664, 0.5111], ["Ga", 0.8341, 0.0004, 0.5115], ["Ga", 0.6674, 0.1674, 0.5114], ["Ga", 0.833, 0.4997, 0.5115], ["Ga", 0.0009, 0.8332, 0.512], ["Ga", 1.0, 0.3335, 0.5113], ["N", 0.0, 0.5, 0.4985], ["N", 0.1667, 0.8333, 0.4985], ["N", 0.0, 0.0, 0.4985], ["N", 0.1667, 0.3333, 0.4985], ["N", 0.3333, 0.6667, 0.4985], ["N", 0.3333, 0.1667, 0.4985], ["N", 0.5, 0.5, 0.4985], ["N", 0.6667, 0.8333, 0.4985], ["N", 0.5, 0.0, 0.4985], ["N", 0.6667, 0.3333, 0.4985], ["N", 0.8333, 0.6667, 0.4985], ["N", 0.8333, 0.1667, 0.4985], ["Ga", 0.0, 0.5, 0.4592], ["Ga", 0.1667, 0.8333, 0.4592], ["Ga", 0.0, 0.0, 0.4592], ["Ga", 0.1667, 0.3333, 0.4592], ["Ga", 0.3333, 0.6667, 0.4592], ["Ga", 0.3333, 0.1667, 0.4592], ["Ga", 0.5, 0.5, 0.4592], ["Ga", 0.6667, 0.8333, 0.4592], ["Ga", 0.5, 0.0, 0.4592], ["Ga", 0.6667, 0.3333, 0.4592], ["Ga", 0.8333, 0.6667, 0.4592], ["Ga", 0.8333, 0.1667, 0.4592], ["N", 0.1667, 0.6667, 0.4463], ["N", 0.3333, 1.0, 0.4463], ["N", 0.1667, 0.1667, 0.4463], ["N", 0.3333, 0.5, 0.4463], ["N", 0.5, 0.8333, 0.4463], ["N", 0.5, 0.3333, 0.4463], ["N", 0.6667, 0.6667, 0.4463], ["N", 0.8333, 1.0, 0.4463], ["N", 0.6667, 0.1667, 0.4463], ["N", 0.8333, 0.5, 0.4463], ["N", 0.0, 0.8333, 0.4463], ["N", 1.0, 0.3333, 0.4463], ["Ga", 0.1667, 0.6667, 0.407], ["Ga", 0.3333, 1.0, 0.407], ["Ga", 0.1667, 0.1667, 0.407], ["Ga", 0.3333, 0.5, 0.407], ["Ga", 0.5, 0.8333, 0.407], ["Ga", 0.5, 0.3333, 0.407], ["Ga", 0.6667, 0.6667, 0.407], ["Ga", 0.8333, 1.0, 0.407], ["Ga", 0.6667, 0.1667, 0.407], ["Ga", 0.8333, 0.5, 0.407], ["Ga", 0.0, 0.8333, 0.407], ["Ga", 1.0, 0.3333, 0.407], ["N", 0.0, 0.5, 0.3942], ["N", 0.1667, 0.8333, 0.3942], ["N", 0.0, 0.0, 0.3942], ["N", 0.1667, 0.3333, 0.3942], ["N", 0.3333, 0.6667, 0.3942], ["N", 0.3333, 0.1667, 0.3942], ["N", 0.5, 0.5, 0.3942], ["N", 0.6667, 0.8333, 0.3942], ["N", 0.5, 0.0, 0.3942], ["N", 0.6667, 0.3333, 0.3942], ["N", 0.8333, 0.6667, 0.3942], ["N", 0.8333, 0.1667, 0.3942], ["Ga", 0.0, 0.5, 0.3549], ["Ga", 0.1667, 0.8333, 0.3549], ["Ga", 0.0, 0.0, 0.3549], ["Ga", 0.1667, 0.3333, 0.3549], ["Ga", 0.3333, 0.6667, 0.3549], ["Ga", 0.3333, 0.1667, 0.3549], ["Ga", 0.5, 0.5, 0.3549], ["Ga", 0.6667, 0.8333, 0.3549], ["Ga", 0.5, 0.0, 0.3549], ["Ga", 0.6667, 0.3333, 0.3549], ["Ga", 0.8333, 0.6667, 0.3549], ["Ga", 0.8333, 0.1667, 0.3549], ["N", 0.1667, 0.6667, 0.342], ["N", 0.3333, 1.0, 0.342], ["N", 0.1667, 0.1667, 0.342], ["N", 0.3333, 0.5, 0.342], ["N", 0.5, 0.8333, 0.342], ["N", 0.5, 0.3333, 0.342], ["N", 0.6667, 0.6667, 0.342], ["N", 0.8333, 1.0, 0.342], ["N", 0.6667, 0.1667, 0.342], ["N", 0.8333, 0.5, 0.342], ["N", 0.0, 0.8333, 0.342], ["N", 1.0, 0.3333, 0.342], ["H", 0.3333, 1.0, 0.3215], ["H", 0.1667, 0.1667, 0.3215], ["H", 0.3333, 0.5, 0.3215], ["H", 0.5, 0.8333, 0.3215], ["H", 0.6667, 0.6667, 0.3215], ["H", 0.6667, 0.1667, 0.3215], ["H", 0.8333, 0.5, 0.3215], ["H", 0.0, 0.8333, 0.3215], ["H", 1.0, 0.3333, 0.3215], ["Ga", 0.9981, 0.5015, 0.9975], ["Ga", 0.1642, 0.8345, 0.0011], ["Ga", 0.9958, 0.9995, 0.9976], ["Ga", 0.1661, 0.3327, 0.0008], ["Ga", 0.3309, 0.6664, 0.0017], ["Ga", 0.3325, 0.1674, 0.0006], ["Ga", 0.4988, 0.498, 0.9994], ["Ga", 0.6613, 0.8309, 0.9977], ["Ga", 0.4992, 0.9993, 0.0024], ["Ga", 0.6671, 0.3348, 0.9991], ["Ga", 0.8309, 0.6667, 0.0015], ["Ga", 0.8278, 0.1638, 0.0004], ["N", 0.1634, 0.6669, 0.0129], ["N", 0.3314, 0.0006, 0.0131], ["N", 0.1637, 0.1646, 0.0125], ["N", 0.3331, 0.4991, 0.0129], ["N", 0.4977, 0.8321, 0.0137], ["N", 0.4987, 0.3332, 0.0128], ["N", 0.6626, 0.665, 0.0127], ["N", 0.8302, 0.9978, 0.0122], ["N", 0.665, 0.1673, 0.0136], ["N", 0.834, 0.5009, 0.0129], ["N", 0.9983, 0.8357, 0.0127], ["N", 0.998, 0.3332, 0.012], ["Ga", 0.1655, 0.6661, 0.052], ["Ga", 0.3331, 0.0002, 0.0524], ["Ga", 0.1656, 0.1658, 0.0518], ["Ga", 0.3338, 0.4997, 0.0522], ["Ga", 0.5006, 0.8331, 0.0524], ["Ga", 0.5004, 0.3338, 0.0519], ["Ga", 0.6657, 0.6667, 0.0518], ["Ga", 0.8329, 0.9992, 0.0514], ["Ga", 0.667, 0.1674, 0.0524], ["Ga", 0.8338, 0.4998, 0.0518], ["Ga", 0.9996, 0.8342, 0.052], ["Ga", 0.9995, 0.3337, 0.0516], ["N", 0.0, 0.5, 0.065], ["N", 0.1667, 0.8333, 0.065], ["N", 0.0, 0.0, 0.065], ["N", 0.1667, 0.3333, 0.065], ["N", 0.3333, 0.6667, 0.065], ["N", 0.3333, 0.1667, 0.065], ["N", 0.5, 0.5, 0.065], ["N", 0.6667, 0.8333, 0.065], ["N", 0.5, 0.0, 0.065], ["N", 0.6667, 0.3333, 0.065], ["N", 0.8333, 0.6667, 0.065], ["N", 0.8333, 0.1667, 0.065], ["Ga", 0.0, 0.5, 0.1043], ["Ga", 0.1667, 0.8333, 0.1043], ["Ga", 0.0, 0.0, 0.1043], ["Ga", 0.1667, 0.3333, 0.1043], ["Ga", 0.3333, 0.6667, 0.1043], ["Ga", 0.3333, 0.1667, 0.1043], ["Ga", 0.5, 0.5, 0.1043], ["Ga", 0.6667, 0.8333, 0.1043], ["Ga", 0.5, 0.0, 0.1043], ["Ga", 0.6667, 0.3333, 0.1043], ["Ga", 0.8333, 0.6667, 0.1043], ["Ga", 0.8333, 0.1667, 0.1043], ["N", 0.1667, 0.6667, 0.1172], ["N", 0.3333, 1.0, 0.1172], ["N", 0.1667, 0.1667, 0.1172], ["N", 0.3333, 0.5, 0.1172], ["N", 0.5, 0.8333, 0.1172], ["N", 0.5, 0.3333, 0.1172], ["N", 0.6667, 0.6667, 0.1172], ["N", 0.8333, 1.0, 0.1172], ["N", 0.6667, 0.1667, 0.1172], ["N", 0.8333, 0.5, 0.1172], ["N", 0.0, 0.8333, 0.1172], ["N", 1.0, 0.3333, 0.1172], ["Ga", 0.1667, 0.6667, 0.1565], ["Ga", 0.3333, 1.0, 0.1565], ["Ga", 0.1667, 0.1667, 0.1565], ["Ga", 0.3333, 0.5, 0.1565], ["Ga", 0.5, 0.8333, 0.1565], ["Ga", 0.5, 0.3333, 0.1565], ["Ga", 0.6667, 0.6667, 0.1565], ["Ga", 0.8333, 1.0, 0.1565], ["Ga", 0.6667, 0.1667, 0.1565], ["Ga", 0.8333, 0.5, 0.1565], ["Ga", 0.0, 0.8333, 0.1565], ["Ga", 1.0, 0.3333, 0.1565], ["N", 0.0, 0.5, 0.1693], ["N", 0.1667, 0.8333, 0.1693], ["N", 0.0, 0.0, 0.1693], ["N", 0.1667, 0.3333, 0.1693], ["N", 0.3333, 0.6667, 0.1693], ["N", 0.3333, 0.1667, 0.1693], ["N", 0.5, 0.5, 0.1693], ["N", 0.6667, 0.8333, 0.1693], ["N", 0.5, 0.0, 0.1693], ["N", 0.6667, 0.3333, 0.1693], ["N", 0.8333, 0.6667, 0.1693], ["N", 0.8333, 0.1667, 0.1693], ["Ga", 0.0, 0.5, 0.2086], ["Ga", 0.1667, 0.8333, 0.2086], ["Ga", 0.0, 0.0, 0.2086], ["Ga", 0.1667, 0.3333, 0.2086], ["Ga", 0.3333, 0.6667, 0.2086], ["Ga", 0.3333, 0.1667, 0.2086], ["Ga", 0.5, 0.5, 0.2086], ["Ga", 0.6667, 0.8333, 0.2086], ["Ga", 0.5, 0.0, 0.2086], ["Ga", 0.6667, 0.3333, 0.2086], ["Ga", 0.8333, 0.6667, 0.2086], ["Ga", 0.8333, 0.1667, 0.2086], ["N", 0.1667, 0.6667, 0.2215], ["N", 0.3333, 1.0, 0.2215], ["N", 0.1667, 0.1667, 0.2215], ["N", 0.3333, 0.5, 0.2215], ["N", 0.5, 0.8333, 0.2215], ["N", 0.5, 0.3333, 0.2215], ["N", 0.6667, 0.6667, 0.2215], ["N", 0.8333, 1.0, 0.2215], ["N", 0.6667, 0.1667, 0.2215], ["N", 0.8333, 0.5, 0.2215], ["N", 0.0, 0.8333, 0.2215], ["N", 1.0, 0.3333, 0.2215], ["H", 0.3333, 1.0, 0.242], ["H", 0.1667, 0.1667, 0.242], ["H", 0.3333, 0.5, 0.242], ["H", 0.5, 0.8333, 0.242], ["H", 0.6667, 0.6667, 0.242], ["H", 0.6667, 0.1667, 0.242], ["H", 0.8333, 0.5, 0.242], ["H", 0.0, 0.8333, 0.242], ["H", 1.0, 0.3333, 0.242], ["N", 0.542, 0.3661, 0.7022], ["In", 0.6542, 0.6576, 0.6265], ["O", 0.9933, 0.044, 0.7023], ["In", 0.8355, 0.5049, 0.9425], ["O", 0.9856, 0.6582, 0.647], ["N", 0.9982, 0.0088, 0.9588], ["In", 0.3401, 0.0008, 0.9418], ["In", 0.073, 0.0105, 0.7926], ["Mg", 0.2786, 0.6387, 0.7806], ["O", 0.6734, 0.4911, 0.6474], ["O", 0.4898, 0.493, 0.9609], ["O", 0.3247, 0.6622, 0.9645], ["N", 0.6796, 0.0094, 0.9054], ["Mg", 0.4843, 0.9807, 0.8943], ["N", 0.9321, 0.9727, 0.7601], ["N", 0.1879, 0.8449, 0.6051], ["N", 0.4796, 0.627, 0.6525], ["Mg", 0.3308, 0.677, 0.8876], ["O", 0.6654, 0.326, 0.6014], ["In", 0.362, 0.0175, 0.6223], ["Mg", 0.7881, 0.6605, 0.8923], ["Mg", 0.176, 0.6797, 0.946], ["O", 0.4766, 0.2632, 0.7649], ["N", 0.9917, 0.2332, 0.9137], ["Mg", 0.6742, 0.1638, 0.6212], ["O", 0.8407, 0.3482, 0.6479], ["O", 0.3235, 0.9789, 0.8687], ["O", 0.0478, 0.731, 0.7418], ["O", 0.8192, 0.1661, 0.9626], ["N", 0.1685, 0.3492, 0.6011], ["Mg", 0.9584, 0.5227, 0.7261], ["O", 0.7021, 0.9581, 0.7032], ["In", 0.0452, 0.4989, 0.8394], ["In", 0.8657, 0.0883, 0.7313], ["N", 0.4987, 0.1516, 0.9149], ["N", 0.0039, 0.9957, 0.6028], ["Mg", 0.525, 0.708, 0.8291], ["O", 0.4836, 0.8079, 0.8637], ["O", 0.1351, 0.5884, 0.7055], ["N", 0.6442, 0.8196, 0.9603], ["O", 0.828, 0.7405, 0.706], ["O", 0.3194, 0.5281, 0.9087], ["N", 0.5229, 0.1352, 0.6507], ["In", 0.1708, 0.4193, 0.7266], ["O", 0.1652, 0.8394, 0.9629], ["O", 0.27, 0.475, 0.7641], ["Mg", 0.9978, 0.3239, 0.9496], ["Mg", 0.0239, 0.91, 0.7264], ["In", 0.4173, 0.4241, 0.7743], ["Mg", 0.5205, 0.8411, 0.6169], ["In", 0.8122, 0.9914, 0.9402], ["N", 0.9582, 0.3101, 0.7358], ["Mg", 0.9607, 0.2055, 0.8346], ["O", 0.8566, 0.2136, 0.8024], ["N", 0.0094, 0.5053, 0.959], ["In", 0.8281, 0.2091, 0.8907], ["O", 0.8209, 0.653, 0.6008], ["In", 0.6758, 0.8426, 0.8828], ["O", 0.3783, 0.8051, 0.7546], ["In", 0.0003, 0.3388, 0.6241], ["In", 0.8407, 0.0003, 0.6244], ["O", 0.8338, 0.1678, 0.601], ["Mg", 0.5488, 0.9182, 0.7297], ["In", 0.5083, 0.3296, 0.9377], ["N", 0.3258, 0.8141, 0.9167], ["N", 0.9769, 0.7006, 0.9096], ["Mg", 0.1133, 0.2054, 0.6801], ["Mg", 0.5072, 0.3357, 0.6201], ["N", 0.5115, 0.0547, 0.8117], ["In", 0.3319, 0.5078, 0.6226], ["Mg", 0.6035, 0.4899, 0.8401], ["Mg", 0.3025, 0.6135, 0.6785], ["O", 0.3272, 0.1652, 0.9628], ["Mg", 0.1555, 0.6583, 0.6191], ["O", 0.3422, 0.6851, 0.6016], ["In", 0.5611, 0.9978, 0.6772], ["O", 0.2711, 0.2219, 0.9098], ["In", 0.6887, 0.2281, 0.8264], ["In", 0.2483, 0.8064, 0.7226], ["Mg", 0.1716, 0.1768, 0.9452], ["N", 0.8627, 0.3073, 0.8537], ["O", 0.3974, 0.8113, 0.6944], ["In", 0.938, 0.3722, 0.7743], ["Mg", 0.8151, 0.8908, 0.6861], ["O", 0.993, 0.5037, 0.6002], ["In", 0.3024, 0.3264, 0.8331], ["O", 0.6712, 0.8238, 0.6001], ["O", 0.3392, 0.2911, 0.6456], ["Mg", 0.3844, 0.1764, 0.8849], ["N", 0.6236, 0.567, 0.7603], ["In", 0.0419, 0.7151, 0.784], ["O", 0.9524, 0.0348, 0.8237], ["In", 0.1809, 0.3328, 0.8939], ["Mg", 0.8261, 0.4906, 0.6205], ["Mg", 0.5228, 0.907, 0.7858], ["Mg", 0.3299, 0.5063, 0.9479], ["O", 0.6866, 0.4091, 0.8163], ["O", 0.161, 0.5354, 0.6475], ["O", 0.7833, 0.8071, 0.9144], ["Mg", 0.8255, 0.8294, 0.8288], ["O", 0.497, 0.9945, 0.9649], ["Mg", 0.6623, 0.6592, 0.9445], ["In", 0.663, 0.3234, 0.6733], ["O", 0.6732, 0.5126, 0.9178], ["In", 0.997, 0.8182, 0.6208], ["O", 0.3924, 0.7476, 0.8099], ["O", 0.0091, 0.1723, 0.6471], ["O", 0.8272, 0.6703, 0.964], ["O", 0.1875, 0.673, 0.8606], ["In", 0.7037, 0.539, 0.7237], ["N", 0.6667, 0.3321, 0.9618], ["O", 0.5551, 0.0918, 0.7146], ["O", 0.3508, 0.1743, 0.5993], ["N", 0.251, 0.4034, 0.6917], ["O", 0.4447, 0.3214, 0.8579], ["O", 0.8422, 0.4989, 0.6945], ["O", 0.5028, 0.4942, 0.6003], ["In", 0.4328, 0.1764, 0.7243], ["O", 0.2627, 0.2105, 0.7986], ["O", 0.1449, 0.3504, 0.8501], ["O", 0.2037, 0.9233, 0.7962], ["O", 0.9028, 0.7679, 0.8002], ["N", 0.6966, 0.6969, 0.8574], ["Mg", 0.0033, 0.519, 0.6703], ["O", 0.8351, 0.8161, 0.65], ["Mg", 0.6483, 0.1574, 0.9463], ["O", 0.4615, 0.5093, 0.8156], ["In", 0.1742, 0.179, 0.6186], ["In", 0.3676, 0.8818, 0.8359], ["O", 0.1724, 0.3365, 0.9629], ["O", 0.6812, 0.8401, 0.805], ["In", 0.1627, 0.8039, 0.8896], ["In", 0.4429, 0.4427, 0.6762], ["O", 0.5161, 0.0008, 0.5994], ["Mg", 0.8415, 0.6532, 0.6712], ["Mg", 0.814, 0.0294, 0.7899], ["O", 0.6613, 0.9775, 0.6429], ["In", 0.9849, 0.8352, 0.9407], ["Mg", 0.4778, 0.826, 0.9476], ["O", 0.2378, 0.9949, 0.7226], ["O", 0.8278, 0.4684, 0.7565], ["Mg", 0.3809, 0.111, 0.7929], ["In", 0.754, 0.7717, 0.7705], ["O", 0.6811, 0.9859, 0.76], ["Mg", 0.6702, 0.4226, 0.7783], ["N", 0.0755, 0.5522, 0.7978]]}, "definitions": "The barrier for holes is the channel's valence edge less the insulator's, and that for electrons is the insulator's conduction edge less the channel's. By our own rule, the glass's valence edge passes over one filled level for every 20 anions, which in oxides usually puts it 0.2 to 0.7 eV under the highest, and with nitrogen can put it further. Its conduction edge passes over up to as many empty levels that are spread over fewer than ten atoms.", "run_times": ["r²SCAN and HSE06 on the channel's crystal (4 atoms): 11 s on 16 vCPUs (Intel Xeon).", "melt, quench and vibrations of the glass with PET-MAD, 6 runs (129 atoms): 2,759 to 9,481 s each on 4 vCPUs (AMD EPYC).", "r²SCAN relaxation of the glass in the DFT code, with no result, 2 runs: 145 to 755 s each on 16 vCPUs (AMD EPYC).", "r²SCAN relaxation of the glass in the DFT code, 4 runs (129 atoms): 203 to 633 s each on 16 vCPUs (AMD EPYC, Intel Xeon).", "levels of the glass in the DFT code, once with HSE06 and twice with dielectric-dependent PBE0, 4 runs (129 atoms): 451 to 927 s each on 16 vCPUs (AMD EPYC, Intel Xeon).", "melt and quench of the insulator on the channel with PET-MAD, 10 runs (314 atoms): 1,053 to 3,065 s each on 16 vCPUs (AMD EPYC, Intel Xeon).", "r²SCAN relaxation of the stack in the DFT code, 10 runs (404 atoms): 424 to 1,128 s each on 16 vCPUs (AMD EPYC, Intel Xeon)."]}